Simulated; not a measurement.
{"formula": "Zr2Co3Ga5", "space_group": "Ibam", "property": "orbital make-up of the electronic states", "method": {"name": "r²SCAN, with Löwdin's projections of the states", "program": "our DFT code", "known_error": "In our tests on 61 crystals, our DFT code and VASP agreed within 0.05 eV on a centre and 1 point on a share nine times in ten, but another choice of orbitals often changes a share by 10 to 60% of itself, and typically moves a centre by 0.1 eV, or by 0.3 for an early metal's d and 0.7 for a metal's p."}, "notes": ["Our DFT code projects the states on free atoms' orbitals, made orthogonal by Löwdin's method, and our own script averages over energy, so counts and shares are approximate.", "A shell's centre is the mean energy of the middle 80% of its filled states, over all its element's atoms, and its marks are the means around their 10% and 90% points. Its count includes its share of the bonds, so a formally empty shell has one too.", "Energies are from the Fermi level, and states are counted down to −12 eV, or −17 for Zr 4d, Ga 4s and Ga 4p. A shell may have gaps between its marks, so its centre is a mean and needn't be a level. Weight in a distant band can pull a mark far out, and the centre too.", "Densities of states are of both spins, and are converged to about 5%, except beside narrow peaks and in dips. Those at the Fermi level are averaged over about 0.1 eV, so beside a steep edge they take in its tail.", "The rest of the states lies in shells that aren't named, such as most elements' outer s, or in no orbital, as between the atoms. Most metals' empty p shells aren't projected on, so their neighbours' counts and shares take in part of that weight.", "The remaining notes are on the crystal's structure and ground state.", "r²SCAN puts the magnetic metals Cr, Fe and Co too low in energy beside many of their compounds, so one that has been made can seem unstable, most of all where that element is among its competing phases.", "r²SCAN can give a metal moments that are too large, or that the real one lacks, and can choose the wrong order."], "caution": "The crystal's structure or ground state is in some doubt; see the notes after the results.", "values": {"filled_shells": {"Zr 4d": {"electrons_per_atom": 3.0, "centre_eV": -2.34, "lower_mark_eV": -6.2, "upper_mark_eV": -0.5}, "Co 3d": {"electrons_per_atom": 7.9, "centre_eV": -1.89, "lower_mark_eV": -3.4, "upper_mark_eV": -0.7}, "Ga 4s": {"electrons_per_atom": 1.1, "centre_eV": -6.99, "lower_mark_eV": -10.0, "upper_mark_eV": -2.9}, "Ga 4p": {"electrons_per_atom": 2.3, "centre_eV": -3.56, "lower_mark_eV": -8.0, "upper_mark_eV": -1.0}}, "states_at_the_fermi_level_per_eV_per_atom": 0.31, "mean_states_per_eV_per_atom_in_ranges_from_the_fermi_level": {"−1.5 to 0 eV": 0.91, "−0.3 to 0 eV": 0.47, "0 to 0.3 eV": 0.38, "0 to 1.5 eV": 0.53}, "shares_at_the_fermi_level_percent": {"Co 3d": 41, "Zr 4d": 34, "Ga 4p": 20, "Ga 4s": 2, "the rest": 3}, "states_at_the_fermi_level_per_eV_per_atom_of_its_element": {"Zr 4d": 0.53, "Co 3d": 0.42, "Ga 4s": 0.011, "Ga 4p": 0.12}}, "structure": {"cell": {"a": 9.282, "b": 12.238, "c": 5.272}, "sites": [["Zr", "8j", 0.2233, 0.35, 0], ["Co", "4a", 0, 0, 0.25], ["Co", "8j", 0.0786, 0.6512, 0], ["Ga", "4b", 0.5, 0, 0.25], ["Ga", "8g", 0, 0.2008, 0.25], ["Ga", "8j", 0.1885, 0.0841, 0]], "relaxed_in": "r²SCAN", "starting_structure": "a calculated one from the Alexandria database"}, "ground_state": {"method": "r²SCAN", "program": "our DFT code", "energy_above_hull_meV_per_atom": 51, "magnetic_order": "ferromagnetic", "kind_of_order_is_decided_in_this_method": false}, "notes_on_the_results": {"notes": ["Within 1.5 eV of the Fermi level the density of states, per eV and atom and averaged over about 0.1 eV, is highest (1.38) at −1.35 eV. Within 1.5 eV of the Fermi level it is lowest (0.29) at +0.05 eV.", "The remaining notes are on the crystal's structure and ground state.", "The magnetic order is undecided, since the lowest states are too close to rank with confidence."]}, "run_times": {"this_property": ["Our DFT code, r²SCAN single point with density of states (20 atoms, 8×8×8 k-mesh, 14×14×14 k-mesh for the density of states, spin-polarised): 3.6 min on 16 vCPUs (AMD EPYC)."]}}